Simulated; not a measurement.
{"formula": "LaIn8", "space_group": "I4/mmm", "property": "relaxed structure and formation energy", "method": {"name": "r²SCAN", "program": "dft", "known_error": "On alloys and other crystals with few anions or none in our tests, it missed measured formation enthalpies by 0.05 eV per atom and volumes by 1.5% on average. Its competing phases and elements may have used any of our builds. Put on one zero, their energies agreed within 0.13 meV per atom in nine of ten, but about one magnetic run in fifty ended in another state."}, "notes": ["A learned potential took the relaxation's first steps, and DFT finished it. No distortion of lower symmetry was looked for, except any that an order of spins or orbitals brings, so the crystal may be unstable against one.", "The hull is built from a list of measured and predicted phases of these elements, in the same method. Most of those were relaxed by a learned potential and then loosely by DFT, which in a few left the potential's cell as it was.", "The states at the Fermi level are averaged over about 0.1 eV.", "A label such as In1 counts that element's sites, in the structure's order.", "The formation energy is relative to double hcp La and tetragonal In.", "Our list of phases has no other structure of this formula, so none was compared."], "caution": "Some of these results are doubtful; see the notes after them.", "structure": {"cell": {"a": 9.994, "c": 4.806}, "sites": [["La", "2a", 0, 0, 0], ["In", "8h", 0.3232, 0.3232, 0], ["In", "8i", 0.3431, 0, 0]], "relaxed_in": "r²SCAN", "before_relaxation": {"source": "a calculated one from the Alexandria database", "space_group": "I4/mmm", "cell": {"a": 10.197, "c": 4.717}, "sites": [["La", "2a", 0, 0, 0], ["In", "8h", 0.3253, 0.3253, 0], ["In", "8i", 0.3411, 0, 0]]}}, "values": {"formation_energy_eV_per_atom": -0.215, "energy_above_hull_meV_per_atom": 60, "cohesive_energy_eV_per_atom": 2.78, "band_gap_eV": 0.0, "states_at_fermi_level_per_eV_per_atom": 0.54, "unenhanced_sommerfeld_coefficient_mJ_per_K2_per_mol_of_atoms": 1.28, "density_g_per_cm3": 7.32, "volume_Å3_per_atom": 26.67, "magnetic_order": "none", "dimensions_of_bonding": 3, "is_polar": false, "nearest_neighbours_Å": {"In–In": 3.14, "La–In": 3.43}, "neighbours": {"La": "12 In (4 at 3.43 and 8 at 3.47 Å) [cuboctahedron]", "In1": "10 In at 3.17 to 3.53 Å and 2 La at 3.47 Å [cuboctahedron]", "In2": "11 In at 3.14 to 3.41 Å and 1 La at 3.43 Å [cuboctahedron]"}, "lowest_mixture_of_other_formulas": [{"formula": "LaIn6", "space_group": "P4/nbm", "share_of_atoms": 0.778, "formation_energy_eV_per_atom": -0.353, "structure_is_by_analogy": true}, {"formula": "In", "share_of_atoms": 0.222}], "energy_above_that_mixture_meV_per_atom": 60}, "notes_on_the_results": {"notes": ["In a separate calculation of its elastic constants at 0 K, a strain lowered the structure's energy, so it came out mechanically unstable. These values are for it undistorted.", "The relaxed crystal is itself among the listed phases, one from Alexandria.", "No lower state came from starting with parallel or opposed spins."]}, "run_times": {"relaxation_and_ground_state": ["The learned potential PET-MAD, first guess at the structure, which DFT may not use (9 atoms): 15 s on 4 vCPUs (AMD EPYC).", "r²SCAN single point, 8 runs: from 6 s (9 atoms, 192 k-points, light settings) to 22 s (18 atoms, 80 k-points, spin-polarised, light settings) on 4 vCPUs, summing to 94 s.", "r²SCAN single point (18 atoms, 96 k-points, spin-polarised, light settings): 3 s on one H100 GPU.", "r²SCAN relaxation, 2 runs (9 atoms): 13 s (160 k-points, 6 steps) and 20 s (360 k-points, 4 steps) on 4 vCPUs (AMD EPYC).", "r²SCAN single point with band energies (9 atoms, 180 k-points, bands at 129 k-points): 18 s on 4 vCPUs (AMD EPYC 9R45).", "Together these used 11 vCPU-minutes and 3 s of an H100."]}}